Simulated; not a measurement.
{"formula": "Ca4GeP4", "space_group": "P4_2/nmc", "property": "band gap under pressure", "method": {"name": "r²SCAN, from cells of slightly less and more volume with the shape and atoms relaxed, at 0 K", "program": "dft", "known_error": "In our tests of r²SCAN on nine mostly stiff crystals without moments, the gap's dE/d ln V was on average 1.0 eV from the measured one and its dE/dP 7 meV per GPa, though a soft crystal's error per GPa can be many times that."}, "caution": "The crystal's structure or ground state is in some doubt; see the notes after the results.", "structure": {"origin_choice": 2, "cell": {"a": 8.295, "c": 6.191}, "sites": [["Ca", "8g", 0.25, 0.0184, 0.5696], ["Ge", "2a", 0.75, 0.25, 0.75], ["P", "8g", 0.25, 0.517, 0.0369]], "relaxed_in": "r²SCAN", "starting_structure": "a calculated one from the Alexandria database"}, "values": {"gap_slope_with_pressure_meV_per_GPa": -32.9, "gap_slope_with_log_volume_eV": 1.88, "least_direct_gap_slope_with_log_volume_eV": 1.88, "hydrostatic_bulk_modulus_GPa": 57.2}, "ground_state": {"method": "r²SCAN", "program": "dft", "energy_above_hull_meV_per_atom": 26, "band_gap_eV": 0.42, "magnetic_order": "none"}, "notes_on_the_results": {"notes": ["With 2% less and more volume (steps of 0.02 in ln V), and the shape and atoms relaxed, the pressure changes by +1.20 and −1.09 GPa, which is a bulk modulus of 57.2 GPa. Each 1% of volume changes a by 0.27% and c by 0.46%.", "The r²SCAN gap changes by −38 meV when squeezed and by +37 meV when stretched, so dE/d ln V is 1.88 eV and dE/dP is −32.9 meV per GPa.", "The gap stays direct, so the least direct gap has nearly the same slope.", "The remaining notes are on the crystal's structure and ground state.", "The crystal lies 26 meV per atom above another structure of this formula, one built by analogy with a form of Ca₄SiP₄, in space group P-43n.", "In r²SCAN, a gap as narrow as this crystal's is often half the real one, or less."]}, "run_times": {"this_property": ["r²SCAN relaxation in a fixed cell, 5 runs (18 atoms, 96 k-points): from 11 s (1 step) to 21 s (4 steps) on 16 vCPUs, summing to 69 s.", "r²SCAN single point with band energies, 3 runs (18 atoms, 54 k-points, bands at 30 k-points): 9 to 12 s each on 16 vCPUs (AMD EPYC), summing to 31 s.", "Together these used 27 vCPU-minutes."]}}